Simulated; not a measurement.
{"material": "amorphous La₀.₈Mg₀.₂O₁.₄ on 4H-SiC", "family": "amorphous insulators on GaN and silicon carbide", "design": {"channel": "4H-SiC", "host": "La", "guest": "Mg", "share": 0.2, "nitrogen": 0}, "what": "one periodic stack of amorphous La₀.₈Mg₀.₂O₁.₄ and 4H-SiC(0001), with two interfaces", "formula": "La28Mg7C120H24O61Si120", "method": "Quenched from the melt with the learned potential PET-MAD, and partly relaxed in r²SCAN with the channel's inner planes held. The barriers use this stack's line-up, HSE06 edges for the channel, and dielectric-dependent PBE0 edges for the vibrating glass. The channel is two mirrored halves, whose backs are capped with hydrogen and face each other across a gap.", "check_against_measurements": {"summary": "Barriers for holes were compared with 18 photoemission values from three groups, mostly of simple oxides on GaN. A change of insulator within one group's values was 0.63 eV off, against 1.03 eV for predicting no change, but among the metal oxides alone it was hardly better than predicting no change. Barriers for electrons failed the same check (1.6 eV off, no better than no change), and oxynitrides, the interface's own dipole and the other properties are unchecked.", "properties": {"barrier for holes": {"bar": "missed, with an error in a change of 0.63 eV, where 0.5 was allowed and predicting no change gives 1.03", "least_change_taken_as_resolved": "0.65 eV"}}, "failed": {"barrier for electrons": "an error in a change of 1.63 eV, against a bar of 0.50 and 1.60 for predicting no change"}}, "known_limit": "Against 12 measured cases on GaN and SiC, ten of this method's conduction edges were within about 0.8 eV, as often high as low. MgO's was about 3 eV too low, and that of an oxide of Al and Ti 1.5 eV too high. So a change in the barrier for electrons between insulators was no better than predicting none.", "caveats": ["By our own rule, a cell is partly crystallised if its cations' strongest Bragg peak is over half a perfect crystal's. Glassy ones have 0.15 to 0.4 of it, and some lie between.", "The hybrid's gaps of these glasses can miss those of real films by about 2 eV either way. Silica's is 9.9 eV against a measured 8.9 (Afanas'ev and Stesmans, 2000), and MgO's barriers on GaN are 2.3 eV for holes and 0.1 for electrons, against a measured 1.2 and 2.8 (Supardan and colleagues, 2019)."], "quench_ps": 13.8, "partly_crystallised": false, "strongest_bragg_peak_of_the_cations": 0.33, "barriers_ev": {"electrons": 0.437, "holes": 1.618}, "r2scan_gap_at_one_k_point_ev": 1.59, "largest_force_left_ev_angstrom": 0.105, "structure_from_learned_potential": {"lattice_angstrom": [[9.228, 5.328, 0.0], [-9.228, 5.328, 0.0], [0.0, 0.0, 45.901]], "sites_fractional": [["Si", 0.0007, 0.5025, 0.5991], ["Si", 0.1656, 0.8349, 0.6003], ["Si", 0.9979, 0.9986, 0.5975], ["Si", 0.1712, 0.3334, 0.5977], ["Si", 0.3342, 0.6679, 0.5975], ["Si", 0.3361, 0.1685, 0.5968], ["Si", 0.5016, 0.4998, 0.5924], ["Si", 0.6592, 0.8275, 0.5966], ["Si", 0.4998, 0.9995, 0.5971], ["Si", 0.6708, 0.3384, 0.5992], ["Si", 0.83, 0.669, 0.5962], ["Si", 0.8349, 0.1662, 0.6001], ["C", 0.1665, 0.6686, 0.5849], ["C", 0.3316, 0.9991, 0.5839], ["C", 0.1671, 0.1663, 0.5837], ["C", 0.333, 0.5008, 0.5828], ["C", 0.4976, 0.8333, 0.5826], ["C", 0.5028, 0.3329, 0.5827], ["C", 0.6659, 0.6673, 0.5813], ["C", 0.8301, 0.9981, 0.5843], ["C", 0.6691, 0.1692, 0.5848], ["C", 0.8349, 0.5023, 0.5841], ["C", 0.0007, 0.8339, 0.5838], ["C", 0.0021, 0.3345, 0.5851], ["Si", 0.1664, 0.6674, 0.5431], ["Si", 0.3324, 0.9992, 0.5427], ["Si", 0.1664, 0.1664, 0.5424], ["Si", 0.3331, 0.5001, 0.5418], ["Si", 0.4994, 0.8335, 0.5421], ["Si", 0.5008, 0.3331, 0.5418], ["Si", 0.6666, 0.6668, 0.5411], ["Si", 0.8325, 1.0, 0.5429], ["Si", 0.6675, 0.1673, 0.5432], ["Si", 0.8338, 0.5, 0.5427], ["Si", 0.0007, 0.8335, 0.5426], ["Si", 0.0001, 0.3334, 0.5432], ["C", 0.1667, 0.5, 0.5286], ["C", 0.3333, 0.8333, 0.5286], ["C", 0.1667, 1.0, 0.5286], ["C", 0.3333, 0.3333, 0.5286], ["C", 0.5, 0.6667, 0.5286], ["C", 0.5, 0.1667, 0.5286], ["C", 0.6667, 0.5, 0.5286], ["C", 0.8333, 0.8333, 0.5286], ["C", 0.6667, 1.0, 0.5286], ["C", 0.8333, 0.3333, 0.5286], ["C", 0.0, 0.6667, 0.5286], ["C", 0.0, 0.1667, 0.5286], ["Si", 0.1667, 0.5, 0.4873], ["Si", 0.3333, 0.8333, 0.4873], ["Si", 0.1667, 1.0, 0.4873], ["Si", 0.3333, 0.3333, 0.4873], ["Si", 0.5, 0.6667, 0.4873], ["Si", 0.5, 0.1667, 0.4873], ["Si", 0.6667, 0.5, 0.4873], ["Si", 0.8333, 0.8333, 0.4873], ["Si", 0.6667, 1.0, 0.4873], ["Si", 0.8333, 0.3333, 0.4873], ["Si", 0.0, 0.6667, 0.4873], ["Si", 0.0, 0.1667, 0.4873], ["C", 0.1667, 0.6667, 0.4736], ["C", 0.3333, 0.0, 0.4736], ["C", 0.1667, 0.1667, 0.4736], ["C", 0.3333, 0.5, 0.4736], ["C", 0.5, 0.8333, 0.4736], ["C", 0.5, 0.3333, 0.4736], ["C", 0.6667, 0.6667, 0.4736], ["C", 0.8333, 0.0, 0.4736], ["C", 0.6667, 0.1667, 0.4736], ["C", 0.8333, 0.5, 0.4736], ["C", 0.0, 0.8333, 0.4736], ["C", 0.0, 0.3333, 0.4736], ["Si", 0.1667, 0.6667, 0.4325], ["Si", 0.3333, 0.0, 0.4325], ["Si", 0.1667, 0.1667, 0.4325], ["Si", 0.3333, 0.5, 0.4325], ["Si", 0.5, 0.8333, 0.4325], ["Si", 0.5, 0.3333, 0.4325], ["Si", 0.6667, 0.6667, 0.4325], ["Si", 0.8333, 0.0, 0.4325], ["Si", 0.6667, 0.1667, 0.4325], ["Si", 0.8333, 0.5, 0.4325], ["Si", 0.0, 0.8333, 0.4325], ["Si", 0.0, 0.3333, 0.4325], ["C", 1.0, 0.5, 0.4189], ["C", 0.1667, 0.8333, 0.4189], ["C", 0.0, 0.0, 0.4189], ["C", 0.1667, 0.3333, 0.4189], ["C", 0.3333, 0.6667, 0.4189], ["C", 0.3333, 0.1667, 0.4189], ["C", 0.5, 0.5, 0.4189], ["C", 0.6667, 0.8333, 0.4189], ["C", 0.5, 1.0, 0.4189], ["C", 0.6667, 0.3333, 0.4189], ["C", 0.8333, 0.6667, 0.4189], ["C", 0.8333, 0.1667, 0.4189], ["Si", 1.0, 0.5, 0.3776], ["Si", 0.1667, 0.8333, 0.3776], ["Si", 0.0, 0.0, 0.3776], ["Si", 0.1667, 0.3333, 0.3776], ["Si", 0.3333, 0.6667, 0.3776], ["Si", 0.3333, 0.1667, 0.3776], ["Si", 0.5, 0.5, 0.3776], ["Si", 0.6667, 0.8333, 0.3776], ["Si", 0.5, 1.0, 0.3776], ["Si", 0.6667, 0.3333, 0.3776], ["Si", 0.8333, 0.6667, 0.3776], ["Si", 0.8333, 0.1667, 0.3776], ["C", 0.1667, 0.6667, 0.3639], ["C", 0.3333, 0.0, 0.3639], ["C", 0.1667, 0.1667, 0.3639], ["C", 0.3333, 0.5, 0.3639], ["C", 0.5, 0.8333, 0.3639], ["C", 0.5, 0.3333, 0.3639], ["C", 0.6667, 0.6667, 0.3639], ["C", 0.8333, 0.0, 0.3639], ["C", 0.6667, 0.1667, 0.3639], ["C", 0.8333, 0.5, 0.3639], ["C", 0.0, 0.8333, 0.3639], ["C", 0.0, 0.3333, 0.3639], ["H", 0.1667, 0.6667, 0.3406], ["H", 0.3333, 0.0, 0.3406], ["H", 0.1667, 0.1667, 0.3406], ["H", 0.3333, 0.5, 0.3406], ["H", 0.5, 0.8333, 0.3406], ["H", 0.5, 0.3333, 0.3406], ["H", 0.6667, 0.6667, 0.3406], ["H", 0.8333, 0.0, 0.3406], ["H", 0.6667, 0.1667, 0.3406], ["H", 0.8333, 0.5, 0.3406], ["H", 0.0, 0.8333, 0.3406], ["H", 0.0, 0.3333, 0.3406], ["Si", 0.9983, 0.5046, 0.9991], ["Si", 0.1651, 0.8324, 0.0062], ["Si", 0.0067, 0.004, 0.0002], ["Si", 0.1679, 0.3349, 0.9992], ["Si", 0.3307, 0.668, 0.9995], ["Si", 0.3365, 0.1676, 1.0], ["Si", 0.5004, 0.5017, 0.9972], ["Si", 0.6707, 0.8356, 0.9999], ["Si", 0.5, 0.9981, 0.9989], ["Si", 0.6685, 0.3362, 0.9979], ["Si", 0.8338, 0.6711, 0.9996], ["Si", 0.8331, 0.165, 0.9993], ["C", 0.1652, 0.6652, 0.0149], ["C", 0.3357, 0.0008, 0.0143], ["C", 0.171, 0.1704, 0.0139], ["C", 0.3341, 0.5018, 0.0127], ["C", 0.5009, 0.8337, 0.0133], ["C", 0.5023, 0.3358, 0.0127], ["C", 0.666, 0.6669, 0.0132], ["C", 0.8373, 0.002, 0.0137], ["C", 0.6662, 0.167, 0.0125], ["C", 0.8325, 0.5028, 0.0132], ["C", 0.9989, 0.8349, 0.015], ["C", 0.9996, 0.3352, 0.0128], ["Si", 0.1662, 0.6658, 0.0556], ["Si", 0.3341, 0.0003, 0.0554], ["Si", 0.1675, 0.1679, 0.0548], ["Si", 0.3339, 0.5003, 0.0541], ["Si", 0.5004, 0.8334, 0.0545], ["Si", 0.5007, 0.3344, 0.0541], ["Si", 0.6659, 0.6661, 0.0544], ["Si", 0.8341, 0.0006, 0.0547], ["Si", 0.6666, 0.1668, 0.0541], ["Si", 0.8326, 0.5, 0.0544], ["Si", 0.9994, 0.8334, 0.0557], ["Si", 0.9998, 0.3336, 0.0542], ["C", 0.1667, 0.5, 0.0684], ["C", 0.3333, 0.8333, 0.0684], ["C", 0.1667, 1.0, 0.0684], ["C", 0.3333, 0.3333, 0.0684], ["C", 0.5, 0.6667, 0.0684], ["C", 0.5, 0.1667, 0.0684], ["C", 0.6667, 0.5, 0.0684], ["C", 0.8333, 0.8333, 0.0684], ["C", 0.6667, 1.0, 0.0684], ["C", 0.8333, 0.3333, 0.0684], ["C", 0.0, 0.6667, 0.0684], ["C", 0.0, 0.1667, 0.0684], ["Si", 0.1667, 0.5, 0.1097], ["Si", 0.3333, 0.8333, 0.1097], ["Si", 0.1667, 1.0, 0.1097], ["Si", 0.3333, 0.3333, 0.1097], ["Si", 0.5, 0.6667, 0.1097], ["Si", 0.5, 0.1667, 0.1097], ["Si", 0.6667, 0.5, 0.1097], ["Si", 0.8333, 0.8333, 0.1097], ["Si", 0.6667, 1.0, 0.1097], ["Si", 0.8333, 0.3333, 0.1097], ["Si", 0.0, 0.6667, 0.1097], ["Si", 0.0, 0.1667, 0.1097], ["C", 0.1667, 0.6667, 0.1234], ["C", 0.3333, 0.0, 0.1234], ["C", 0.1667, 0.1667, 0.1234], ["C", 0.3333, 0.5, 0.1234], ["C", 0.5, 0.8333, 0.1234], ["C", 0.5, 0.3333, 0.1234], ["C", 0.6667, 0.6667, 0.1234], ["C", 0.8333, 0.0, 0.1234], ["C", 0.6667, 0.1667, 0.1234], ["C", 0.8333, 0.5, 0.1234], ["C", 0.0, 0.8333, 0.1234], ["C", 0.0, 0.3333, 0.1234], ["Si", 0.1667, 0.6667, 0.1646], ["Si", 0.3333, 0.0, 0.1646], ["Si", 0.1667, 0.1667, 0.1646], ["Si", 0.3333, 0.5, 0.1646], ["Si", 0.5, 0.8333, 0.1646], ["Si", 0.5, 0.3333, 0.1646], ["Si", 0.6667, 0.6667, 0.1646], ["Si", 0.8333, 0.0, 0.1646], ["Si", 0.6667, 0.1667, 0.1646], ["Si", 0.8333, 0.5, 0.1646], ["Si", 0.0, 0.8333, 0.1646], ["Si", 0.0, 0.3333, 0.1646], ["C", 1.0, 0.5, 0.1782], ["C", 0.1667, 0.8333, 0.1782], ["C", 0.0, 0.0, 0.1782], ["C", 0.1667, 0.3333, 0.1782], ["C", 0.3333, 0.6667, 0.1782], ["C", 0.3333, 0.1667, 0.1782], ["C", 0.5, 0.5, 0.1782], ["C", 0.6667, 0.8333, 0.1782], ["C", 0.5, 1.0, 0.1782], ["C", 0.6667, 0.3333, 0.1782], ["C", 0.8333, 0.6667, 0.1782], ["C", 0.8333, 0.1667, 0.1782], ["Si", 1.0, 0.5, 0.2194], ["Si", 0.1667, 0.8333, 0.2194], ["Si", 0.0, 0.0, 0.2194], ["Si", 0.1667, 0.3333, 0.2194], ["Si", 0.3333, 0.6667, 0.2194], ["Si", 0.3333, 0.1667, 0.2194], ["Si", 0.5, 0.5, 0.2194], ["Si", 0.6667, 0.8333, 0.2194], ["Si", 0.5, 1.0, 0.2194], ["Si", 0.6667, 0.3333, 0.2194], ["Si", 0.8333, 0.6667, 0.2194], ["Si", 0.8333, 0.1667, 0.2194], ["C", 0.1667, 0.6667, 0.2332], ["C", 0.3333, 0.0, 0.2332], ["C", 0.1667, 0.1667, 0.2332], ["C", 0.3333, 0.5, 0.2332], ["C", 0.5, 0.8333, 0.2332], ["C", 0.5, 0.3333, 0.2332], ["C", 0.6667, 0.6667, 0.2332], ["C", 0.8333, 0.0, 0.2332], ["C", 0.6667, 0.1667, 0.2332], ["C", 0.8333, 0.5, 0.2332], ["C", 0.0, 0.8333, 0.2332], ["C", 0.0, 0.3333, 0.2332], ["H", 0.1667, 0.6667, 0.2565], ["H", 0.3333, 0.0, 0.2565], ["H", 0.1667, 0.1667, 0.2565], ["H", 0.3333, 0.5, 0.2565], ["H", 0.5, 0.8333, 0.2565], ["H", 0.5, 0.3333, 0.2565], ["H", 0.6667, 0.6667, 0.2565], ["H", 0.8333, 0.0, 0.2565], ["H", 0.6667, 0.1667, 0.2565], ["H", 0.8333, 0.5, 0.2565], ["H", 0.0, 0.8333, 0.2565], ["H", 0.0, 0.3333, 0.2565], ["La", 0.3078, 0.6046, 0.8262], ["O", 0.0059, 0.1427, 0.6882], ["O", 0.1945, 0.7261, 0.8529], ["O", 0.6595, 0.142, 0.7492], ["O", 0.6341, 0.7979, 0.6312], ["Mg", 0.5093, 0.5388, 0.8831], ["La", 0.4516, 0.5371, 0.6583], ["O", 0.75, 0.8091, 0.8003], ["O", 0.2726, 0.5679, 0.6874], ["O", 0.0239, 0.7181, 0.9085], ["La", 0.3178, 0.2957, 0.929], ["La", 0.2596, 0.1676, 0.8041], ["O", 0.4971, 0.4999, 0.9617], ["O", 0.6898, 0.6964, 0.9035], ["O", 0.5253, 0.3762, 0.8962], ["O", 0.998, 0.5055, 0.635], ["O", 0.3376, 0.525, 0.9022], ["La", 0.4733, 0.2709, 0.7231], ["O", 0.9975, 0.997, 0.6328], ["O", 0.4375, 0.856, 0.808], ["O", 0.3453, 0.0732, 0.8505], ["O", 0.4876, 0.9902, 0.9633], ["La", 0.7742, 0.5442, 0.9264], ["Mg", 0.6082, 0.9572, 0.7273], ["La", 0.8847, 0.2037, 0.8665], ["O", 0.8105, 0.6738, 0.6311], ["La", 0.4735, 0.9532, 0.8576], ["O", 0.6917, 0.9777, 0.9067], ["O", 0.9835, 0.8479, 0.6973], ["O", 0.0189, 0.1359, 0.7877], ["La", 0.2288, 0.9027, 0.9412], ["O", 0.3382, 0.1526, 0.9649], ["La", 0.9134, 0.6342, 0.6668], ["O", 0.9561, 0.0179, 0.8758], ["La", 0.767, 0.6962, 0.7294], ["O", 0.0247, 0.0011, 0.9654], ["O", 0.4147, 0.7872, 0.7395], ["O", 0.4941, 0.9968, 0.6324], ["Mg", 0.5164, 0.2641, 0.861], ["O", 0.7879, 0.9434, 0.7393], ["La", 0.4922, 0.7427, 0.9308], ["O", 0.204, 0.0497, 0.9108], ["O", 0.6439, 0.1903, 0.8749], ["Mg", 0.0802, 0.3467, 0.7861], ["O", 0.835, 0.1635, 0.9635], ["La", 0.5862, 0.539, 0.7981], ["O", 0.0632, 0.3508, 0.742], ["La", 0.2896, 0.8495, 0.7731], ["O", 0.1509, 0.6036, 0.7878], ["O", 0.1613, 0.836, 0.6365], ["O", 0.6757, 0.341, 0.9622], ["O", 0.593, 0.9387, 0.6865], ["La", 0.8703, 0.9342, 0.9274], ["La", 0.7507, 0.8226, 0.8539], ["La", 0.8514, 0.3823, 0.75], ["O", 0.3156, 0.6768, 0.9648], ["O", 0.8012, 0.4948, 0.7115], ["O", 0.2864, 0.1412, 0.7549], ["O", 0.3372, 0.3375, 0.698], ["Mg", 0.925, 0.7962, 0.7994], ["La", 0.047, 0.3535, 0.6664], ["O", 0.5186, 0.6184, 0.8448], ["O", 0.8442, 0.6905, 0.9644], ["O", 0.839, 0.5958, 0.7797], ["O", 0.8482, 0.1666, 0.6356], ["La", 0.7492, 0.0295, 0.7888], ["O", 0.8844, 0.3167, 0.7974], ["La", 0.7881, 0.9342, 0.667], ["La", 0.0423, 0.11, 0.7361], ["O", 0.5355, 0.5084, 0.7479], ["La", 0.1157, 0.9001, 0.8677], ["O", 0.4004, 0.0885, 0.6871], ["O", 0.6809, 0.8435, 0.9647], ["O", 0.1614, 0.3303, 0.9635], ["O", 0.6492, 0.6682, 0.6876], ["La", 0.3664, 0.8298, 0.6703], ["La", 0.1424, 0.5834, 0.8956], ["O", 0.072, 0.4352, 0.8507], ["O", 0.5121, 0.335, 0.8217], ["La", 0.6548, 0.1529, 0.9277], ["Mg", 0.5159, 0.1692, 0.6512], ["O", 0.0002, 0.5127, 0.9639], ["O", 0.1329, 0.9102, 0.8004], ["O", 0.3524, 0.1795, 0.6321], ["O", 0.7125, 0.0116, 0.8387], ["O", 0.3393, 0.6615, 0.6327], ["O", 0.6677, 0.3447, 0.6346], ["La", 0.1749, 0.0659, 0.6679], ["La", 0.3261, 0.5327, 0.734], ["O", 0.2937, 0.4263, 0.7939], ["O", 0.8986, 0.7213, 0.8406], ["O", 0.9275, 0.3382, 0.9099], ["O", 0.3546, 0.8388, 0.9058], ["Mg", 0.9971, 0.3436, 0.9491], ["La", 0.9633, 0.5489, 0.8215], ["O", 0.1944, 0.3402, 0.6334]]}, "structure_after_r2scan": {"lattice_angstrom": [[9.228, 5.328, 0.0], [-9.228, 5.328, 0.0], [0.0, 0.0, 45.901]], "sites_fractional": [["Si", 0.0008, 0.5024, 0.5983], ["Si", 0.1668, 0.8344, 0.5997], ["Si", 0.9969, 0.9965, 0.5977], ["Si", 0.1686, 0.3305, 0.5981], ["Si", 0.3345, 0.67, 0.5973], ["Si", 0.3346, 0.1672, 0.596], ["Si", 0.5018, 0.4992, 0.5867], ["Si", 0.6596, 0.8287, 0.5971], ["Si", 0.4998, 0.9992, 0.5966], ["Si", 0.6715, 0.3362, 0.5987], ["Si", 0.83, 0.6654, 0.5969], ["Si", 0.8346, 0.1658, 0.5997], ["C", 0.1672, 0.6682, 0.5843], ["C", 0.332, 0.9994, 0.5835], ["C", 0.1658, 0.1649, 0.5836], ["C", 0.3332, 0.4998, 0.5834], ["C", 0.4985, 0.8332, 0.5825], ["C", 0.5028, 0.3326, 0.5824], ["C", 0.6669, 0.6674, 0.5817], ["C", 0.8303, 0.9973, 0.5843], ["C", 0.6689, 0.168, 0.5844], ["C", 0.8344, 0.5008, 0.5837], ["C", 0.9995, 0.8316, 0.5841], ["C", 0.0023, 0.3342, 0.585], ["Si", 0.1667, 0.6679, 0.543], ["Si", 0.3319, 0.9987, 0.5426], ["Si", 0.1654, 0.1655, 0.5425], ["Si", 0.3323, 0.5, 0.5413], ["Si", 0.4997, 0.8341, 0.5421], ["Si", 0.5009, 0.3323, 0.541], ["Si", 0.6678, 0.6678, 0.5408], ["Si", 0.8323, 0.9999, 0.543], ["Si", 0.668, 0.1672, 0.5431], ["Si", 0.8341, 0.4998, 0.5427], ["Si", 0.0007, 0.8328, 0.5429], ["Si", 0.9998, 0.3328, 0.5432], ["C", 0.1667, 0.5, 0.5286], ["C", 0.3333, 0.8333, 0.5286], ["C", 0.1667, 1.0, 0.5286], ["C", 0.3333, 0.3333, 0.5286], ["C", 0.5, 0.6667, 0.5286], ["C", 0.5, 0.1667, 0.5286], ["C", 0.6667, 0.5, 0.5286], ["C", 0.8333, 0.8333, 0.5286], ["C", 0.6667, 1.0, 0.5286], ["C", 0.8333, 0.3333, 0.5286], ["C", 0.0, 0.6667, 0.5286], ["C", 0.0, 0.1667, 0.5286], ["Si", 0.1667, 0.5, 0.4873], ["Si", 0.3333, 0.8333, 0.4873], ["Si", 0.1667, 1.0, 0.4873], ["Si", 0.3333, 0.3333, 0.4873], ["Si", 0.5, 0.6667, 0.4873], ["Si", 0.5, 0.1667, 0.4873], ["Si", 0.6667, 0.5, 0.4873], ["Si", 0.8333, 0.8333, 0.4873], ["Si", 0.6667, 1.0, 0.4873], ["Si", 0.8333, 0.3333, 0.4873], ["Si", 0.0, 0.6667, 0.4873], ["Si", 0.0, 0.1667, 0.4873], ["C", 0.1667, 0.6667, 0.4736], ["C", 0.3333, 0.0, 0.4736], ["C", 0.1667, 0.1667, 0.4736], ["C", 0.3333, 0.5, 0.4736], ["C", 0.5, 0.8333, 0.4736], ["C", 0.5, 0.3333, 0.4736], ["C", 0.6667, 0.6667, 0.4736], ["C", 0.8333, 0.0, 0.4736], ["C", 0.6667, 0.1667, 0.4736], ["C", 0.8333, 0.5, 0.4736], ["C", 0.0, 0.8333, 0.4736], ["C", 0.0, 0.3333, 0.4736], ["Si", 0.1667, 0.6667, 0.4325], ["Si", 0.3333, 0.0, 0.4325], ["Si", 0.1667, 0.1667, 0.4325], ["Si", 0.3333, 0.5, 0.4325], ["Si", 0.5, 0.8333, 0.4325], ["Si", 0.5, 0.3333, 0.4325], ["Si", 0.6667, 0.6667, 0.4325], ["Si", 0.8333, 0.0, 0.4325], ["Si", 0.6667, 0.1667, 0.4325], ["Si", 0.8333, 0.5, 0.4325], ["Si", 0.0, 0.8333, 0.4325], ["Si", 0.0, 0.3333, 0.4325], ["C", 1.0, 0.5, 0.4189], ["C", 0.1667, 0.8333, 0.4189], ["C", 0.0, 0.0, 0.4189], ["C", 0.1667, 0.3333, 0.4189], ["C", 0.3333, 0.6667, 0.4189], ["C", 0.3333, 0.1667, 0.4189], ["C", 0.5, 0.5, 0.4189], ["C", 0.6667, 0.8333, 0.4189], ["C", 0.5, 1.0, 0.4189], ["C", 0.6667, 0.3333, 0.4189], ["C", 0.8333, 0.6667, 0.4189], ["C", 0.8333, 0.1667, 0.4189], ["Si", 1.0, 0.5, 0.3776], ["Si", 0.1667, 0.8333, 0.3776], ["Si", 0.0, 0.0, 0.3776], ["Si", 0.1667, 0.3333, 0.3776], ["Si", 0.3333, 0.6667, 0.3776], ["Si", 0.3333, 0.1667, 0.3776], ["Si", 0.5, 0.5, 0.3776], ["Si", 0.6667, 0.8333, 0.3776], ["Si", 0.5, 1.0, 0.3776], ["Si", 0.6667, 0.3333, 0.3776], ["Si", 0.8333, 0.6667, 0.3776], ["Si", 0.8333, 0.1667, 0.3776], ["C", 0.1667, 0.6667, 0.3639], ["C", 0.3333, 0.0, 0.3639], ["C", 0.1667, 0.1667, 0.3639], ["C", 0.3333, 0.5, 0.3639], ["C", 0.5, 0.8333, 0.3639], ["C", 0.5, 0.3333, 0.3639], ["C", 0.6667, 0.6667, 0.3639], ["C", 0.8333, 0.0, 0.3639], ["C", 0.6667, 0.1667, 0.3639], ["C", 0.8333, 0.5, 0.3639], ["C", 0.0, 0.8333, 0.3639], ["C", 0.0, 0.3333, 0.3639], ["H", 0.1667, 0.6667, 0.3406], ["H", 0.3333, 0.0, 0.3406], ["H", 0.1667, 0.1667, 0.3406], ["H", 0.3333, 0.5, 0.3406], ["H", 0.5, 0.8333, 0.3406], ["H", 0.5, 0.3333, 0.3406], ["H", 0.6667, 0.6667, 0.3406], ["H", 0.8333, 0.0, 0.3406], ["H", 0.6667, 0.1667, 0.3406], ["H", 0.8333, 0.5, 0.3406], ["H", 0.0, 0.8333, 0.3406], ["H", 0.0, 0.3333, 0.3406], ["Si", 0.9961, 0.5027, 0.9992], ["Si", 0.1644, 0.8312, 0.0107], ["Si", 0.0067, 0.0035, 0.9998], ["Si", 0.1667, 0.3336, 0.9988], ["Si", 0.3312, 0.6666, 0.9995], ["Si", 0.3351, 0.1669, 0.0003], ["Si", 0.4984, 0.4992, 0.9974], ["Si", 0.6696, 0.833, 1.0], ["Si", 0.4997, 0.9954, 0.9993], ["Si", 0.6665, 0.3329, 0.9983], ["Si", 0.8318, 0.6677, 0.9995], ["Si", 0.8302, 0.1617, 0.9995], ["C", 0.1646, 0.6643, 0.0146], ["C", 0.334, 0.9986, 0.0142], ["C", 0.1697, 0.1695, 0.0138], ["C", 0.3325, 0.5002, 0.0127], ["C", 0.5004, 0.8316, 0.0135], ["C", 0.5011, 0.3339, 0.0128], ["C", 0.6651, 0.6647, 0.0132], ["C", 0.8366, 0.9998, 0.0135], ["C", 0.6645, 0.1648, 0.0128], ["C", 0.831, 0.5007, 0.0132], ["C", 0.9982, 0.8332, 0.0147], ["C", 0.9983, 0.3337, 0.0125], ["Si", 0.1661, 0.6649, 0.0561], ["Si", 0.3346, 0.0007, 0.056], ["Si", 0.1672, 0.1682, 0.0546], ["Si", 0.3339, 0.4999, 0.054], ["Si", 0.5008, 0.8329, 0.0545], ["Si", 0.5004, 0.3344, 0.0541], ["Si", 0.6654, 0.6652, 0.0542], ["Si", 0.8341, 0.0005, 0.0545], ["Si", 0.6665, 0.1663, 0.0542], ["Si", 0.8318, 0.4993, 0.0543], ["Si", 0.9983, 0.8331, 0.0561], ["Si", 0.9993, 0.333, 0.054], ["C", 0.1667, 0.5, 0.0684], ["C", 0.3333, 0.8333, 0.0684], ["C", 0.1667, 1.0, 0.0684], ["C", 0.3333, 0.3333, 0.0684], ["C", 0.5, 0.6667, 0.0684], ["C", 0.5, 0.1667, 0.0684], ["C", 0.6667, 0.5, 0.0684], ["C", 0.8333, 0.8333, 0.0684], ["C", 0.6667, 1.0, 0.0684], ["C", 0.8333, 0.3333, 0.0684], ["C", 0.0, 0.6667, 0.0684], ["C", 0.0, 0.1667, 0.0684], ["Si", 0.1667, 0.5, 0.1097], ["Si", 0.3333, 0.8333, 0.1097], ["Si", 0.1667, 1.0, 0.1097], ["Si", 0.3333, 0.3333, 0.1097], ["Si", 0.5, 0.6667, 0.1097], ["Si", 0.5, 0.1667, 0.1097], ["Si", 0.6667, 0.5, 0.1097], ["Si", 0.8333, 0.8333, 0.1097], ["Si", 0.6667, 1.0, 0.1097], ["Si", 0.8333, 0.3333, 0.1097], ["Si", 0.0, 0.6667, 0.1097], ["Si", 0.0, 0.1667, 0.1097], ["C", 0.1667, 0.6667, 0.1234], ["C", 0.3333, 0.0, 0.1234], ["C", 0.1667, 0.1667, 0.1234], ["C", 0.3333, 0.5, 0.1234], ["C", 0.5, 0.8333, 0.1234], ["C", 0.5, 0.3333, 0.1234], ["C", 0.6667, 0.6667, 0.1234], ["C", 0.8333, 0.0, 0.1234], ["C", 0.6667, 0.1667, 0.1234], ["C", 0.8333, 0.5, 0.1234], ["C", 0.0, 0.8333, 0.1234], ["C", 0.0, 0.3333, 0.1234], ["Si", 0.1667, 0.6667, 0.1646], ["Si", 0.3333, 0.0, 0.1646], ["Si", 0.1667, 0.1667, 0.1646], ["Si", 0.3333, 0.5, 0.1646], ["Si", 0.5, 0.8333, 0.1646], ["Si", 0.5, 0.3333, 0.1646], ["Si", 0.6667, 0.6667, 0.1646], ["Si", 0.8333, 0.0, 0.1646], ["Si", 0.6667, 0.1667, 0.1646], ["Si", 0.8333, 0.5, 0.1646], ["Si", 0.0, 0.8333, 0.1646], ["Si", 0.0, 0.3333, 0.1646], ["C", 1.0, 0.5, 0.1782], ["C", 0.1667, 0.8333, 0.1782], ["C", 0.0, 0.0, 0.1782], ["C", 0.1667, 0.3333, 0.1782], ["C", 0.3333, 0.6667, 0.1782], ["C", 0.3333, 0.1667, 0.1782], ["C", 0.5, 0.5, 0.1782], ["C", 0.6667, 0.8333, 0.1782], ["C", 0.5, 1.0, 0.1782], ["C", 0.6667, 0.3333, 0.1782], ["C", 0.8333, 0.6667, 0.1782], ["C", 0.8333, 0.1667, 0.1782], ["Si", 1.0, 0.5, 0.2194], ["Si", 0.1667, 0.8333, 0.2194], ["Si", 0.0, 0.0, 0.2194], ["Si", 0.1667, 0.3333, 0.2194], ["Si", 0.3333, 0.6667, 0.2194], ["Si", 0.3333, 0.1667, 0.2194], ["Si", 0.5, 0.5, 0.2194], ["Si", 0.6667, 0.8333, 0.2194], ["Si", 0.5, 1.0, 0.2194], ["Si", 0.6667, 0.3333, 0.2194], ["Si", 0.8333, 0.6667, 0.2194], ["Si", 0.8333, 0.1667, 0.2194], ["C", 0.1667, 0.6667, 0.2332], ["C", 0.3333, 0.0, 0.2332], ["C", 0.1667, 0.1667, 0.2332], ["C", 0.3333, 0.5, 0.2332], ["C", 0.5, 0.8333, 0.2332], ["C", 0.5, 0.3333, 0.2332], ["C", 0.6667, 0.6667, 0.2332], ["C", 0.8333, 0.0, 0.2332], ["C", 0.6667, 0.1667, 0.2332], ["C", 0.8333, 0.5, 0.2332], ["C", 0.0, 0.8333, 0.2332], ["C", 0.0, 0.3333, 0.2332], ["H", 0.1667, 0.6667, 0.2565], ["H", 0.3333, 0.0, 0.2565], ["H", 0.1667, 0.1667, 0.2565], ["H", 0.3333, 0.5, 0.2565], ["H", 0.5, 0.8333, 0.2565], ["H", 0.5, 0.3333, 0.2565], ["H", 0.6667, 0.6667, 0.2565], ["H", 0.8333, 0.0, 0.2565], ["H", 0.6667, 0.1667, 0.2565], ["H", 0.8333, 0.5, 0.2565], ["H", 0.0, 0.8333, 0.2565], ["H", 0.0, 0.3333, 0.2565], ["La", 0.3063, 0.5704, 0.831], ["O", 0.0069, 0.1526, 0.6872], ["O", 0.1877, 0.7024, 0.8544], ["O", 0.6499, 0.1678, 0.744], ["O", 0.6364, 0.7965, 0.6316], ["Mg", 0.5191, 0.5245, 0.8843], ["La", 0.4458, 0.5339, 0.6576], ["O", 0.7609, 0.7951, 0.7981], ["O", 0.2685, 0.5637, 0.686], ["O", 0.0266, 0.7114, 0.9099], ["La", 0.3196, 0.2875, 0.9298], ["La", 0.2606, 0.153, 0.8027], ["O", 0.491, 0.4946, 0.9619], ["O", 0.6944, 0.6825, 0.904], ["O", 0.5241, 0.3553, 0.8972], ["O", 0.9986, 0.5086, 0.634], ["O", 0.3432, 0.519, 0.9003], ["La", 0.4769, 0.2535, 0.7237], ["O", 0.9966, 0.9944, 0.633], ["O", 0.4382, 0.8173, 0.8118], ["O", 0.3475, 0.0492, 0.8494], ["O", 0.4838, 0.9851, 0.9639], ["La", 0.7863, 0.5308, 0.9275], ["Mg", 0.6082, 0.9743, 0.7272], ["La", 0.8784, 0.1794, 0.8701], ["O", 0.8048, 0.6623, 0.6318], ["La", 0.4774, 0.9334, 0.8588], ["O", 0.6917, 0.9676, 0.9072], ["O", 0.9609, 0.8592, 0.6957], ["O", 0.0255, 0.1302, 0.7868], ["La", 0.2277, 0.8944, 0.9425], ["O", 0.3381, 0.1485, 0.9654], ["La", 0.9461, 0.6638, 0.666], ["O", 0.9549, 0.9966, 0.8777], ["La", 0.7608, 0.6981, 0.7289], ["O", 0.0279, 0.9976, 0.9652], ["O", 0.4137, 0.793, 0.7378], ["O", 0.4934, 0.9955, 0.6317], ["Mg", 0.5129, 0.2433, 0.861], ["O", 0.7856, 0.9559, 0.7393], ["La", 0.4908, 0.7315, 0.931], ["O", 0.2175, 0.0406, 0.9111], ["O", 0.6427, 0.1725, 0.8748], ["Mg", 0.0917, 0.3465, 0.7847], ["O", 0.8283, 0.1581, 0.9638], ["La", 0.5872, 0.5186, 0.7981], ["O", 0.0797, 0.3544, 0.7407], ["La", 0.2885, 0.8156, 0.7778], ["O", 0.1482, 0.5704, 0.7912], ["O", 0.1654, 0.8361, 0.6359], ["O", 0.6738, 0.3352, 0.9626], ["O", 0.6051, 0.9692, 0.6857], ["La", 0.8672, 0.9107, 0.9279], ["La", 0.7566, 0.8042, 0.8524], ["La", 0.8607, 0.3906, 0.7491], ["O", 0.3135, 0.6739, 0.9647], ["O", 0.8364, 0.528, 0.7099], ["O", 0.2808, 0.1394, 0.753], ["O", 0.3495, 0.3389, 0.6946], ["Mg", 0.9302, 0.7715, 0.7986], ["La", 0.0374, 0.3582, 0.6665], ["O", 0.5294, 0.596, 0.8453], ["O", 0.846, 0.6879, 0.9643], ["O", 0.8448, 0.5723, 0.7804], ["O", 0.8475, 0.1671, 0.6351], ["La", 0.7665, 0.0253, 0.7893], ["O", 0.8845, 0.2982, 0.7953], ["La", 0.7899, 0.9414, 0.6679], ["La", 0.0446, 0.11, 0.7352], ["O", 0.5433, 0.4937, 0.7474], ["La", 0.1205, 0.8835, 0.8681], ["O", 0.3905, 0.0791, 0.6859], ["O", 0.6774, 0.8373, 0.9647], ["O", 0.1582, 0.3278, 0.9629], ["O", 0.5989, 0.6727, 0.6939], ["La", 0.3786, 0.8357, 0.6709], ["La", 0.1397, 0.5691, 0.8971], ["O", 0.0651, 0.4076, 0.8539], ["O", 0.515, 0.3129, 0.821], ["La", 0.6463, 0.1411, 0.9279], ["Mg", 0.5143, 0.1659, 0.6509], ["O", 0.998, 0.5124, 0.964], ["O", 0.1362, 0.8957, 0.7978], ["O", 0.3561, 0.1853, 0.6311], ["O", 0.723, 0.9987, 0.8389], ["O", 0.3403, 0.6627, 0.6324], ["O", 0.6634, 0.3389, 0.6337], ["La", 0.1836, 0.0933, 0.667], ["La", 0.3453, 0.5341, 0.7302], ["O", 0.3012, 0.4077, 0.7965], ["O", 0.9039, 0.7034, 0.8402], ["O", 0.9115, 0.3408, 0.9117], ["O", 0.3552, 0.8331, 0.9069], ["Mg", 0.9883, 0.3374, 0.9501], ["La", 0.9549, 0.5157, 0.8235], ["O", 0.1916, 0.3381, 0.6338]]}, "definitions": "The barrier for holes is the channel's valence edge less the insulator's, and that for electrons is the insulator's conduction edge less the channel's. By our own rule, the glass's valence edge passes over one filled level for every 20 anions, which in oxides usually puts it 0.2 to 0.7 eV under the highest, and with nitrogen can put it further. Its conduction edge passes over up to as many empty levels that are spread over fewer than ten atoms.", "run_times": ["r²SCAN and HSE06 on the channel's crystal (8 atoms): 8 s on 16 vCPUs (Intel Xeon).", "melt, quench and vibrations of the glass with PET-MAD, 6 runs (96 atoms): 672 to 782 s each on 4 vCPUs (Intel Xeon).", "r²SCAN relaxation of the glass in the DFT code, 6 runs (96 atoms): 94 to 1,003 s each on 16 vCPUs (AMD EPYC).", "levels of the glass in the DFT code, once with HSE06 and twice with dielectric-dependent PBE0, 6 runs (96 atoms): 298 to 543 s each on 16 vCPUs (AMD EPYC, Intel Xeon).", "melt and quench of the insulator on the channel with PET-MAD, 10 runs (264 atoms): 1,046 to 1,795 s each on 16 vCPUs (AMD EPYC).", "r²SCAN relaxation of the stack in the DFT code, 10 runs (360 atoms): 270 to 713 s each on 16 vCPUs (AMD EPYC, Intel Xeon)."]}